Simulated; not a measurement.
{"formula": "Mn3Fe2Ge3", "space_group": "P6_3/mcm", "property": "plasma frequency and Fermi velocity", "method": {"name": "r²SCAN", "program": "The DFT code and BoltzTraP2 26.3.1", "known_error": "In our tests on 28 metals, its plasma frequencies missed the measured ones by 13% in the median and were mostly too high, most of all in the magnets Fe and FeSn, at 1.7 and 2.6 times the measured."}, "notes": ["BoltzTraP2 interpolated the bands from 518 irreducible k-points. The sums over the Fermi surface are at 300 K, without spin–orbit coupling. The plasma frequency is Drude's, unscreened. All electrons are taken to have one mean free path λ, which isn't calculated. Correlations that make electrons heavier are left out.", "These are the figures of the magnetic order that is given, and can change much with that order.", "The remaining notes are on the crystal's structure and ground state.", "r²SCAN puts the magnetic metals Cr, Fe and Co too low in energy beside many of their compounds, so one that has been made can seem unstable, most of all where that element is among its competing phases.", "r²SCAN can give a metal moments that are too large, or that the real one lacks, and can choose the wrong order.", "r²SCAN's large moments on Mn made several metals' volumes over 5% too large in our tests."], "values": {"plasma_frequency_eV": 3.12, "rms_fermi_velocity_1e5_m_per_s": 3.39, "resistivity_times_mean_free_path_1e-16_ohm_m2": 20.3, "lowest_plasma_frequency_eV": 2.83, "highest_plasma_frequency_eV": 3.63, "resistivity_times_mean_free_path_along_best_axis_1e-16_ohm_m2": 14.4, "resistivity_times_mean_free_path_along_worst_axis_1e-16_ohm_m2": 25.7, "spin_polarisation_of_current_percent": 32}, "structure": {"cell": {"a": 7.183, "c": 4.895}, "sites": [["Mn", "6g", 0.2432, 0, 0.25], ["Fe", "4d", "1/3", "2/3", 0], ["Ge", "6g", 0.6061, 0, 0.25]], "relaxed_in": "r²SCAN", "starting_structure": "a calculated one from the Alexandria database"}, "ground_state": {"method": "r²SCAN", "program": "dft", "energy_above_hull_meV_per_atom": 15, "magnetic_order": "ferromagnetic"}, "notes_on_the_results": {"notes": ["The plasma frequency is 2.83 eV in the ab plane and 3.63 along c, with a root mean square of 3.12.", "The resistivity times λ is 25.7 × 10⁻¹⁶ Ω m² in the ab plane and 14.4 along c, with a harmonic mean of 20.3.", "The mean plasma frequency is 2.53 eV for the majority spin and 1.82 eV for the minority spin, which add in squares. In these sums the two spins have 0.15 and 0.29 states per eV and atom, with root-mean-square velocities of 4.73 and 2.43 × 10⁵ m/s. With one relaxation time, the current's spin polarisation is 32%, in favour of the majority spin."]}, "run_times": {"this_property": ["r²SCAN single point with band energies, 8 runs (16 atoms, 490 k-points, spin-polarised): from 20 s (bands at 96 k-points) to 64 s (bands at 320 k-points) on 16 vCPUs (AMD EPYC), summing to 5.8 min.", "BoltzTraP2, band interpolation and Boltzmann transport, 4 runs (16 atoms): from 7 s (14 bands, 210 irreducible k-points) to 9 s (15 bands, 518 irreducible k-points) on 4 vCPUs (Intel Xeon), summing to 34 s.", "Together these used 94 vCPU-minutes."]}}